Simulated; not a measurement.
{"formula": "Cs4B9Se9", "space_group": "P-1", "property": "relaxed structure and formation energy", "method": {"name": "r²SCAN+rVV10", "program": "dft"}, "notes": ["The hull is built from a list of measured and predicted phases of these elements, in the same method. Most of those were relaxed by a learned potential and then loosely by DFT, which in a few left the potential's cell as it was.", "A label such as Cs1 counts that element's sites, in the structure's order.", "The formation energy is relative to bcc Cs, α-rhombohedral B and trigonal Se.", "Our list of phases has no other structure of this formula, so none was compared.", "The gap in r²SCAN+rVV10 is typically 20 to 30% too narrow, by our tests."], "structure": {"cell": {"a": 10.652, "b": 10.712, "c": 11.031, "alpha": 103.53, "beta": 91.33, "gamma": 109.39}, "sites": [["Cs", "2i", 0.0048, 0.1423, 0.3741], ["Cs", "2i", 0.3686, 0.1123, 0.134], ["Cs", "2i", 0.3741, 0.7458, 0.5263], ["Cs", "2i", 0.3821, 0.3289, 0.7426], ["B", "2i", 0.025, 0.3822, 0.8787], ["B", "2i", 0.0311, 0.658, 0.9803], ["B", "2i", 0.0374, 0.4902, 0.1449], ["B", "2i", 0.1311, 0.5591, 0.9186], ["B", "2i", 0.1354, 0.4539, 0.022], ["B", "2i", 0.1374, 0.6233, 0.0832], ["B", "2i", 0.181, 0.857, 0.3066], ["B", "2i", 0.2367, 0.8307, 0.8552], ["B", "2i", 0.253, 0.423, 0.2589], ["Se", "2i", 0.0175, 0.2289, 0.7297], ["Se", "2i", 0.0823, 0.8419, 0.9464], ["Se", "2i", 0.0974, 0.4744, 0.311], ["Se", "2i", 0.2637, 0.0131, 0.4434], ["Se", "2i", 0.2775, 0.6578, 0.8283], ["Se", "2i", 0.2896, 0.4067, 0.0801], ["Se", "2i", 0.2895, 0.7749, 0.1938], ["Se", "2i", 0.3424, 0.9815, 0.796], ["Se", "2i", 0.3662, 0.3969, 0.3789]], "relaxed_in": "r²SCAN+rVV10", "before_relaxation": {"source": "a measured one from the Crystallography Open Database", "space_group": "P-1", "cell": {"a": 10.711, "b": 10.747, "c": 11.144, "alpha": 103.59, "beta": 91.61, "gamma": 109.59}, "sites": [["Cs", "2i", 0.0058, 0.1451, 0.3753], ["Cs", "2i", 0.3686, 0.114, 0.1318], ["Cs", "2i", 0.3751, 0.7463, 0.5272], ["Cs", "2i", 0.3813, 0.3245, 0.7458], ["B", "2i", 0.024, 0.3823, 0.8797], ["B", "2i", 0.0325, 0.659, 0.9819], ["B", "2i", 0.0377, 0.4907, 0.1432], ["B", "2i", 0.1306, 0.5595, 0.9196], ["B", "2i", 0.1349, 0.4548, 0.0229], ["B", "2i", 0.139, 0.6261, 0.0827], ["B", "2i", 0.1815, 0.8561, 0.3043], ["B", "2i", 0.2337, 0.8275, 0.8554], ["B", "2i", 0.2542, 0.4251, 0.2574], ["Se", "2i", 0.0171, 0.2295, 0.7323], ["Se", "2i", 0.0822, 0.8412, 0.946], ["Se", "2i", 0.0993, 0.4758, 0.3084], ["Se", "2i", 0.2614, 0.0117, 0.4418], ["Se", "2i", 0.2753, 0.6572, 0.8303], ["Se", "2i", 0.2889, 0.4086, 0.08], ["Se", "2i", 0.2886, 0.7767, 0.1935], ["Se", "2i", 0.341, 0.9777, 0.7964], ["Se", "2i", 0.3678, 0.4004, 0.3749]]}}, "values": {"formation_energy_eV_per_atom": -0.713, "energy_above_hull_meV_per_atom": 0, "cohesive_energy_eV_per_atom": 4.54, "band_gap_eV": 2.75, "gap_is_direct": false, "least_direct_gap_eV": 2.85, "density_g_per_cm3": 3.88, "volume_Å3_per_atom": 26.08, "magnetic_order": "none", "dimensions_of_bonding": 3, "is_polar": false, "nearest_neighbours_Å": {"B–B": 1.76, "B–Se": 1.9, "Cs–Se": 3.53}, "neighbours": {"Cs1 and Cs3": "8 Se at 3.53 to 3.90 Å and 2 B at 3.69 to 3.80 Å [more B from 3.96 Å]", "Cs2": "8 Se at 3.58 to 3.89 Å and 3 B (1 at 3.63, 1 at 3.75 and 1 at 3.89 Å) [1 more B at 4.04 Å]", "Cs4": "9 Se at 3.66 to 4.25 Å, 1 B at 3.91 Å and 1 Cs at 4.10 Å [3 more B at 4.28 to 4.40 Å]", "B1, B2, B3, B4, B5 and B6": "5 B at 1.76 to 1.80 Å and 1 Se at 1.99 to 2.01 Å", "B7, B8 and B9": "3 Se at 1.90 to 2.00 Å", "Se1, Se5, Se6 and Se7": "2 B at 1.97 to 2.01 Å (97 to 98° apart) and 3 Cs at 3.65 to 4.10 Å", "Se2 and Se3": "2 B at 1.97 to 1.99 Å (97° apart) and 2 Cs at 3.60 to 3.69 Å", "Se4 and Se9": "1 B at 1.90 to 1.91 Å and 6 Cs at 3.58 to 4.25 Å", "Se8": "1 B at 1.90 Å and 5 Cs at 3.53 to 3.79 Å"}, "lowest_mixture_of_other_formulas": [{"formula": "B7Se3", "space_group": "C2/m", "share_of_atoms": 0.455, "formation_energy_eV_per_atom": -0.203, "structure_is_from": "our own calculations"}, {"formula": "Cs3BSe3", "space_group": "P2_1/c", "share_of_atoms": 0.318, "formation_energy_eV_per_atom": -1.138, "structure_is_by_analogy": true}, {"formula": "CsBSe3", "space_group": "P2_1/c", "share_of_atoms": 0.227, "formation_energy_eV_per_atom": -0.706, "structure_is_from": "the Materials Project"}], "energy_above_that_mixture_meV_per_atom": -98}, "measured": ["Measured at an unlisted temperature: a = 10.711 Å, b = 10.747 Å, c = 11.144 Å, α = 103.59°, β = 91.61° and γ = 109.59° (Küper et al., Angewandte Chemie (Edition international) 36, 1903, 1997; COD 1511422). The relaxed volume is 1.7% smaller. In the measured cell, the relaxed fractional coordinates put every atom within 0.07 Å of its measured place.", "Measured: volume 26.52 Å³/atom (diffraction)."], "notes_on_the_results": {"notes": ["DFT reaches this structure both by itself and after a learned potential has taken the relaxation's first steps. No distortion of lower symmetry was looked for, except any that an order of spins or orbitals brings, so the crystal may be unstable against one.", "Its formula gives only the ratio of its atoms. Judged by their distances, some form B18Se18 groups.", "Through its 1 to 3 Se, each B shares corners with 1 to 2 B (B–Se–B 97 to 98°). That count leaves out Cs.", "The relaxed crystal is itself among the listed phases, one from the Materials Project, and the Materials Project or the COD lists a sample in its space group.", "No moments survive from a start with parallel spins.", "The band gap is indirect, from the zone-boundary point k = (0.5, 0, 0) to Γ. The least direct gap lies at Γ. Here k is in the reciprocal axes of the conventional cell."], "on_the_method": {"known_error": "On compounds with a large volume per atom in our tests, it missed measured formation enthalpies by 0.06 eV per atom and volumes by 1.7% on average. Its competing phases and elements may have used any of our builds. Put on one zero, their energies agreed within 0.13 meV per atom in nine of ten, but about one magnetic run in fifty ended in another state."}}, "run_times": {"relaxation_and_ground_state": ["The learned potential PET-MAD, first guess at the structure, which DFT may not use (44 atoms): 19 s on 4 vCPUs (AMD EPYC).", "r²SCAN+rVV10 single point, 3 runs (44 atoms): from 22 s (36 k-points) to 28 s (12 k-points, spin-polarised) on 16 vCPUs (AMD EPYC), summing to 74 s.", "r²SCAN+rVV10 relaxation, 2 runs (44 atoms): 19 s (8 k-points, 4 steps) and 38 s (12 k-points, 6 steps) on 16 vCPUs (AMD EPYC).", "r²SCAN+rVV10 single point with band energies, 2 runs (44 atoms, 12 k-points): 39 s (bands at 45 k-points) and 51 s (bands at 53 k-points) on 16 vCPUs (AMD EPYC).", "Together these used 60 vCPU-minutes."]}}